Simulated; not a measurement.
{"formula": "MgScNb2N4", "space_group": "P2/m", "property": "optical response and colour of a metal", "method": {"name": "r²SCAN", "program": "dft", "known_error": "In our tests on 21 metals, its reflectance near 633 nm missed the measured one by 4 percentage points in the median, but by 19 to 28 in copper, TiN and AuAl₂, and in an earlier test by 38 in VN."}, "notes": ["The spectrum is that of independent particles, without local fields or spin–orbit coupling. The free electrons' damping isn't calculated, but taken as 0.1 eV. The transitions between bands are smeared by 0.1 eV, and their lifetimes, which would smooth peaks and dips, are left out.", "A reflectance is a flat surface's at normal incidence, and the colour is that of its mirror reflection in daylight. They and ε are means over polarisations. The film is free-standing and has that mean ε, and the sunlight is AM1.5G. The sphere is far smaller than the wavelength, and a value for a range is a mean over photon energy. The dip is the lowest clear local minimum from 390 to 750 nm, and its place is only rough.", "The lowest plasmon is taken as the first energy at which ε₁ rises through zero with an ε₂ under 2, or under 5 if that zero is sharp. The strongest peak of energy loss can lie far higher."], "structure": {"cell": {"a": 5.326, "b": 3.085, "c": 5.485, "beta": 108.96}, "sites": [["Mg", "1a", 0, 0, 0], ["Sc", "1e", 0.5, 0.5, 0], ["Nb", "1f", 0, 0.5, 0.5], ["Nb", "1g", 0.5, 0, 0.5], ["N", "2m", 0.2461, 0, 0.7484], ["N", "2n", 0.2499, 0.5, 0.2541]], "relaxed_in": "r²SCAN", "starting_structure": "a calculated one from the Alexandria database"}, "values": {"unscreened_plasma_energy_of_free_electrons_eV": 5.42, "least_unscreened_plasma_energy_over_polarisations_eV": 3.54, "polarisation_of_plasmon_and_onset": "in the direction in which the crystal conducts best", "lowest_plasmon_eV": 2.28, "interband_onset_eV": null, "width_of_clear_window_above_plasmon_eV": 0.0, "reflectance_percent": {"450 nm": 28, "550 nm": 29, "633 nm": 62, "650 nm": 63}, "permittivity_at_633_nm": {"ε1": 0.93, "ε2": 2.1}, "dip_in_reflectance": {"wavelength_nm": 510, "reflectance_percent": 24}, "interband_ε2": {"0.5 eV": 21, "0.75 eV": 10, "1 eV": 5.2, "1.25 eV": 2.9, "1.5 eV": 1.9, "2 eV": 2.1, "3 eV": 8.5, "5 eV": 4.1}, "colour_CIELAB": {"L*": 67, "a*": 26, "b*": 12, "C*": 28}, "sunlight_absorbed_by_an_opaque_piece_percent": 43, "daylight_through_a_10_nm_film_percent": 68, "width_of_hyperbolic_range_eV": 0.92, "absorption_of_a_small_sphere_in_water_um2_per_um3": {"400 to 700 nm": 29, "700 to 1350 nm": 6.0}, "mean_interband_ε2_from_800_to_2500_nm": 6.7}, "ground_state": {"method": "r²SCAN", "program": "dft", "energy_above_hull_meV_per_atom": 109, "magnetic_order": "none"}, "notes_on_the_results": {"notes": ["The free electrons' plasma energy is 5.42 eV (6.2 along b, 6.1 along a and 3.5 perpendicular to the ab plane). The plasmon is given for light polarised in the direction in which the crystal conducts best. With the transitions between bands, the lowest plasmon lies at 2.28 eV, where that polarisation's ε₁ rises through zero and ε₂, with the free electrons' part, is 1.6.", "Up to 8 eV, the mean ε₂ of the transitions between bands has a local peak of 8.8 at 3.0 eV. For light polarised in the direction in which the crystal conducts best, the ε₂ of the transitions between bands is already over 1 at 0.3 eV, the lowest energy that is looked at, so no onset is given. But it falls under 1 higher up. Counting only energies below 5 eV, it stays there longest from 1.95 eV, and that stretch ends at 2.18 eV. It is over 1 at the plasmon, so no clear window, in which it would stay under 1, opens there.", "At 633 nm, by axis, ε is −4.8 + 1.5i along b, −4.8 + 2.1i at 6° from a and 12 + 2.6i nearly perpendicular to the ab plane. Depending on the polarisation, the reflectance runs from 32 to 80%, a contrast of 48 points.", "Between 0.5 and 5 eV, a small sphere of it in water absorbs with its most prominent peak at 2.04 eV, where its cross-section for each volume is 87 μm² per μm³ and ε is −3.5 + 1.4i for the polarisation that absorbs most. The sphere's plasmon needs ε₁ near −3.5 and a small ε₂.", "From 1.25 eV to 2.17 eV the crystal is hyperbolic: ε₁ is negative for one polarisation and positive for another, and in both larger in size than ε₂. The loss matters least at 1.55 eV, where ε is −13 + 2.7i along b and 5.9 + 1.2i perpendicular to the ab plane. Its lower end is set by the positive ε₁, and just beyond it ε is 1.6 + 1.7i perpendicular to the ab plane. Its upper end is set by the negative ε₁, and just beyond it ε is −1.3 + 1.4i along b."]}, "run_times": {"this_property": ["r²SCAN single point with independent-particle optics (8 atoms, 686 k-points, 79 bands, k·p interpolation between the k-points): 51 s on 4 vCPUs (AMD EPYC)."]}}